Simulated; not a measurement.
{"formula": "Ti3AlC", "space_group": "Pm-3m", "property": "thermal expansion", "method": {"name": "harmonic phonons by finite displacements in r²SCAN", "program": "Our DFT code for the forces and phonopy 4.13 for the interpolation, with our own scripts for the force constants and sums", "known_error": "In our tests of r²SCAN, 11 of 136 crystals with a measured structure had an imaginary mode, and in 7 crystals whose lowest mode was at 20i to 73i cm⁻¹, VASP's lay within 9 cm⁻¹ of it."}, "notes": ["The electrons are smeared by 0.15 eV, which weakens any anomaly that comes from the Fermi surface.", "In a metal an imaginary mode can depend on the functional: in our test on a compound without moments, one of about 70i cm⁻¹ in r²SCAN was a real 75 in PBEsol.", "The k-points can move a metal's low modes far: in our tests a denser mesh raised one by half in one metal, and made a large imaginary one real in another."], "caution": "Some of these results are doubtful; see the notes after them.", "structure": {"cell": {"a": 4.167}, "sites": [["Ti", "3c", 0, 0.5, 0.5], ["Al", "1a", 0, 0, 0], ["C", "1b", 0.5, 0.5, 0.5]], "relaxed_in": "r²SCAN", "starting_structure": "a calculated one from the Materials Project"}, "values": {"mean_linear_expansion_at_300_K_1e-6_per_K": null}, "ground_state": {"method": "r²SCAN", "program": "our DFT code", "energy_above_hull_meV_per_atom": 0, "magnetic_order": "none"}, "notes_on_the_results": {"notes": ["No expansion was calculated, since the quasi-harmonic approximation needs every phonon to be real.", "There are imaginary modes at 1 of the 6 wavevectors that were calculated. The lowest calculated mode is 35i cm⁻¹ at M. It has 100% of its kinetic energy on Ti. Ti moves furthest. So the crystal, as calculated, would distort at 0 K, unless zero-point motion prevents it. Heat can make such a structure stable, which harmonic phonons can't show."]}, "run_times": {"this_property": ["Our DFT code, r²SCAN single point, 2 runs (5 atoms): 4 s (3,456 k-points) and 5 s (12×12×12 k-mesh) on 4 vCPUs (AMD EPYC).", "Our DFT code, r²SCAN single point, 17 runs: from 10 s (5 atoms, 12×12×12 k-mesh) to 1.9 min (20 atoms, 432 k-points) on 16 vCPUs, summing to 13 min.", "phonopy, phonon spectrum and thermal properties from given force constants (5 atoms): 2 s on 4 vCPUs (Intel Xeon).", "phonopy, phonon density of states from given force constants (5 atoms): 1 s on 4 vCPUs (Intel Xeon).", "Together these used 3.6 vCPU-hours."]}}